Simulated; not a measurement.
{"formula": "MgHfAu2", "space_group": "P4/mmm", "property": "Bader charges", "method": {"name": "r²SCAN, with Bader's analysis of the density", "program": "our DFT code", "known_error": "In our tests on over 100 crystals, our DFT code's and VASP's mean charges of an element differed by 0.01 e in the median, and by about 0.3 e at most, in perchlorates, where our DFT code's match a calculation with all the electrons."}, "notes": ["A Bader charge is not an oxidation state: in a salt it's usually smaller, and in an alloy it also counts how the atoms share the space.", "Our own script averages the atoms' charges, and gives any maximum of the density on a bond between two like atoms of a non-metal or metalloid to those atoms.", "Electrons between the atoms, as in an electride, count as an atom's unless the density has a maximum there.", "The values leave out spin–orbit coupling.", "The remaining notes are on the crystal's structure and ground state.", "r²SCAN can give a metal moments that are too large, or that the real one lacks, and can choose the wrong order."], "caution": "The crystal's structure or ground state is in some doubt; see the notes after the results.", "structure": {"cell": {"a": 3.206, "c": 7.169}, "sites": [["Mg", "1a", 0, 0, 0], ["Hf", "1b", 0, 0, 0.5], ["Au", "2h", 0.5, 0.5, 0.2423]], "relaxed_in": "r²SCAN", "starting_structure": "a calculated one from the Alexandria database"}, "values": {"mean_charges_e": {"Mg": 1.6, "Hf": 1.63, "Au": -1.62}, "mean_basin_volumes_Å3": {"Mg": 5.8, "Hf": 14.2, "Au": 26.9}}, "ground_state": {"method": "r²SCAN", "program": "our DFT code", "energy_above_hull_meV_per_atom": 52, "magnetic_order": "ferromagnetic", "kind_of_order_is_decided_in_this_method": false}, "notes_on_the_results": {"notes": ["The remaining notes are on the crystal's structure and ground state.", "Another structure of this formula, one from the Materials Project in space group Fm-3m, lies 50 meV per atom below the crystal.", "The magnetic order is undecided, since the lowest states are too close to rank with confidence."]}, "run_times": {"this_property": ["Our DFT code, r²SCAN single point with Bader charges (4 atoms, 3,600 k-points, spin-polarised): 2.0 min on 4 vCPUs (AMD EPYC)."]}}